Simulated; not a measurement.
{"formula": "Tb3WO6(BO3)", "space_group": "P6_3", "property": "surface energy and band edges", "of": {"face": "(1 0 -1 1)", "terminations": ["Tb, with O at 0.24 Å beneath it as cut", "O, with O at 0.15 Å, TbO at 0.29 Å and Tb at 0.47 Å beneath it as cut"]}, "method": {"name": "r²SCAN on a slab", "program": "our DFT code"}, "notes": ["The cut breaks 15.6 Tb–O (2.26 to 2.60 Å) and 1.3 W–O (1.87 Å) bonds per nm², for the two new faces together.", "The slab's two sides differ, so its energy and stress are their means, and any pair of numbers is in the order of the terminations.", "The slab is bare and stoichiometric. A learned potential (PET-OMat) chose its cut.", "The values leave out spin–orbit coupling.", "The remaining notes are on the crystal's structure and ground state.", "Tb is calculated as trivalent, with its 4f electrons held in the core, so their moment and levels are left out. Its PAW file is pslibrary's, regenerated with an added f projector that was set by agreement with VASP.", "Tb's filled 4f level can really lie above the anions' bands, and narrow the gap greatly.", "The gap in r²SCAN is usually too narrow, unless a real 4f level lies inside it.", "The ground state's values with spin–orbit coupling are our DFT code's without it, plus the changes that VASP finds in r²SCAN, since our DFT code can't add it with our PAW files that hold 4f electrons in the core."], "caution": "Some of these results are doubtful; see the notes after them.", "values": {"mean_surface_energy_J_per_m2": null, "ionisation_energy_eV": null, "electron_affinity_eV": null}, "structure": {"cell": {"a": 8.478, "c": 5.363}, "sites": [["Tb", "6c", 0.0833, 0.358, 0], ["W", "2b", "1/3", "2/3", 0.458], ["B", "2a", 0, 0, 0.3368], ["O", "6c", 0.0523, 0.181, 0.3462], ["O", "6c", 0.1337, 0.619, 0.2245], ["O", "6c", 0.1977, 0.7315, 0.6653]], "relaxed_in": "r²SCAN", "starting_structure": "a calculated one from the Materials Project", "slab": {"atoms": 140, "thickness_A": 21.7, "surface_cell": {"a": 8.48, "b": 10.03, "gamma": 65.0}}}, "ground_state": {"method": "r²SCAN", "program": "our DFT code", "energy_above_hull_meV_per_atom": 3, "magnetic_order_without_4f_moments": "none"}, "notes_on_the_results": {"notes": ["As cut, the slab has an electric field inside, from a polar cut or from charge that passes between its sides, and it wasn't relaxed. Another termination of this face needn't have one. Such a field tilts a slab's levels, and makes its energy depend on its thickness. So its figures are unreliable, and none is given as a value."], "on_the_method": {"known_error": "None applies, since it gives no value."}}, "run_times": {"this_property": ["The learned potential PET-OMat, first guess at the structure, which DFT may not use (28 atoms): 9 s on 4 vCPUs (AMD EPYC).", "The learned potential PET-OMat, screening and relaxations of candidate slabs, 5 runs: from 3.0 min (at most 128 atoms, 1 face) to 15 min (at most 128 atoms, 8 faces) on 16 vCPUs (AMD EPYC), summing to 37 min.", "Our DFT code, r²SCAN relaxation in a fixed cell, 6 runs (6 k-points, cell with vacuum): from 20 s (56 atoms, 9 steps) to 2.3 min (140 atoms, 6 steps) on 16 vCPUs, summing to 7.2 min.", "Our DFT code, r²SCAN single point, 19 runs: from 10 s (56 atoms, 6 k-points, cell with vacuum) to 17 min (168 atoms, 36 k-points, cell with vacuum) on 16 vCPUs, summing to 63 min.", "Our DFT code, r²SCAN single point, 4 runs (28 atoms): from 40 s (48 k-points) to 64 s (36 k-points) on 4 vCPUs (Intel Xeon), summing to 3.5 min.", "Our DFT code, r²SCAN single point with band energies, 3 runs (cell with vacuum): from 92 s (84 atoms, 12 k-points, bands at 22 k-points) to 4.7 min (140 atoms, 8 k-points, bands at 18 k-points) on 16 vCPUs (Intel Xeon), summing to 8.4 min.", "Our DFT code, r²SCAN single point with band energies (28 atoms, 36 k-points, bands at 1 k-point): 36 s on 4 vCPUs (Intel Xeon).", "Our DFT code, HSE06 single point with band energies (28 atoms, 36 k-points, bands at 2 k-points): 2.0 min on 16 vCPUs (AMD EPYC).", "Our DFT code, HSE06 single point, 3 runs (cell with vacuum): from 11 min (56 atoms, 6 k-points) to 32 min (84 atoms, 3 k-points) on 16 vCPUs (AMD EPYC), summing to 54 min.", "Together these used 46 vCPU-hours.", "These runs were for 7 cuts of its faces together."]}}